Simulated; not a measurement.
{"formula": "Be4Te3Se", "space_group": "P-4m2", "property": "point defect", "of": {"defect": "I on Te's site", "site": ["Te", "2f", 0.5, 0.5, 0.2595]}, "method": {"name": "r²SCAN supercell at one k-point, searched from several starting structures in PBEsol, corrected for its size, and set against HSE06's band edges", "program": "VASP 6.6.1, with our DFT code for the band edges and the permittivity, and pydefect 0.10.1 for the correction"}, "notes": ["The remaining notes are on the crystal's structure and ground state.", "The gap in r²SCAN is typically 20 to 30% too narrow, by our tests.", "With spin–orbit coupling a gap in r²SCAN is usually too narrow, so it needn't be nearer the real one than the gap without."], "caution": "Some of these results are doubtful; see the notes after them.", "values": {"host_band_gap_eV": 2.63, "stable_charges": [1, -1], "transition_levels": [{"charges": "+1/-1", "above_valence_band_eV": 2.29, "below_conduction_band_eV": 0.34}], "formation_energy_with_fermi_level_at_valence_band_top_eV": {"+1": -0.08, "-1": 4.5}, "formation_energy_with_fermi_level_in_mid_gap_eV": 1.24, "growth_for_these_energies": {"favours_the_defect": "most", "chemical_potentials_from_elements_at_0_K_eV": {"I": -1.06, "Te": -0.93}, "in_equilibrium_with": ["the phases into which the crystal would decompose, in its place", "elemental Be", "I₂ gas at 1000 K and 1 bar", "solid BeTe from the Materials Project"]}}, "structure": {"cell": {"a": 3.92, "c": 11.049}, "sites": [["Be", "2g", 0, 0.5, 0.13], ["Be", "2g", 0, 0.5, 0.6103], ["Te", "1a", 0, 0, 0], ["Te", "2f", 0.5, 0.5, 0.2595], ["Se", "1d", 0, 0, 0.5]], "relaxed_in": "r²SCAN", "starting_structure": "a calculated one, made by putting other elements into a structure from the Materials Project or the Crystallography Open Database and relaxing it with the learned potential PET-OMat"}, "ground_state": {"method": "r²SCAN", "program": "our DFT code", "energy_above_hull_meV_per_atom": 28, "magnetic_order": "none"}, "notes_on_the_results": {"notes": ["Charges from +1 to −1 were calculated, in a supercell of 64 atoms whose images lie 11.1 Å apart. There, at one mean-value k-point, away from Γ, VASP relaxed ten defect structures with PBEsol, and then, with r²SCAN, the best at each charge that the defect held. A relaxation stops, often at its first step in the second functional, once it is predicted to gain under 4 meV more in the first or 8 meV in the second, and that gain is counted. One that runs out of steps may have up to 50 meV left. The size correction (after Kumagai and Oba) uses a static permittivity of 8.1 to 8.2 by axis. Of two sites it is on the one that is lowest at a charge of +1, by 0.02 eV in PBEsol. Its other charges were started only there, and on another site its levels may differ.", "Aligned by the mean electrostatic potential, HSE06's valence-band top lies 0.30 eV below r²SCAN's, and its conduction-band bottom 0.03 eV above r²SCAN's, whose gap is 2.30 eV with the supercell's settings. These values leave out spin–orbit coupling, which narrows the ground state's gap by 0.28 eV. Unless it is said below, a deep level stays put while those edges move, so its depth changes by that edge's shift.", "The level (+1/−1) takes more than one electron at once (negative U), and there the charge 0 lies 0.26 eV higher by a hydrogen-like estimate.", "At a charge of +1, it has 4 Be at 2.57 to 2.59 Å, where Te had 4 Be at 2.43 Å. At a charge of −1, it has 3 Be at 2.49 to 2.52 Å, where Te had 4 Be at 2.43 Å (of which 1 Be is now 3.49 Å away), and 4 Be atoms have moved 0.8 to 1.0 Å off their sites.", "These energies put the crystal 28 meV per atom above its competing phases of other formulas, which is within the functional's error, so it is taken as level with them, which narrows the chemical potentials' range or fixes them.", "I₂ is taken as no richer than at 1000 K and 1 bar, and all else is at 0 K. With the Fermi level less than 0.08 eV above the valence-band top its energy is below zero, so it would form until it had pushed the Fermi level back.", "Only the nearest neighbours are listed, so longer bonds may be left out. HSE06 often makes so wide a gap too narrow, by a few tenths of an eV or, in the widest, by over 2 eV, so levels may lie further from one edge or both than is given, and one just inside the true gap may be missed. The edges' error also passes into the formation energies of charged states, and of those with a shallow or localised carrier."], "on_the_method": {"known_error": "Twenty donors' levels were 0.15 eV from measured ones on average, but the seven deeper than 0.1 eV were 0.4 off and the worst 1.4; formation energies were 0.5 eV off for Schottky and Frenkel pairs, nearly all in halides, and a like calculation of neutral oxygen vacancies was 0.8 eV off."}}, "run_times": {"this_property": ["Our DFT code, r²SCAN single point (8 atoms, 50 k-points): 6 s on 4 vCPUs (AMD EPYC).", "Our DFT code, HSE06 single point with band energies (8 atoms, 50 k-points, bands at 3 k-points): 40 s on 16 vCPUs (AMD EPYC).", "Our DFT code, r²SCAN single point with band energies (8 atoms, 128 k-points, bands at 4 k-points): 10 s on 4 vCPUs (AMD EPYC).", "Our DFT code, r²SCAN DFPT Γ-point phonons, permittivity and Born charges with their ground state (8 atoms, 100 k-points, further k-points of its own for the field's response): 30 s on 16 vCPUs (AMD EPYC).", "pydefect, finite-size charge corrections, 9 runs: 2 to 3 s each on 4 vCPUs (AMD EPYC), summing to 26 s.", "Its runs, timed or not, include those on the perfect crystal, and any on an element, but not those behind its hull of competing phases."]}}